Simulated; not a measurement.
{"formula": "YSc4Ni5", "space_group": "P4/mmm", "property": "orbital make-up of the electronic states", "method": {"name": "r²SCAN, with Löwdin's projections of the states", "program": "our DFT code", "known_error": "In our tests on 61 crystals, our DFT code and VASP agreed within 0.05 eV on a centre and 1 point on a share nine times in ten, but another choice of orbitals often changes a share by 10 to 60% of itself, and typically moves a centre by 0.1 eV, or by 0.3 for an early metal's d and 0.7 for a metal's p."}, "notes": ["Our DFT code projects the states on free atoms' orbitals, made orthogonal by Löwdin's method, and our own script averages over energy, so counts and shares are approximate.", "A shell's centre is the mean energy of the middle 80% of its filled states, over all its element's atoms, and its marks are the means around their 10% and 90% points. Its count includes its share of the bonds, so a formally empty shell has one too.", "Energies are from the Fermi level, and states are counted down to −12 eV, or −17 for Y 4d and Sc 3d. A shell may have gaps between its marks, so its centre is a mean and needn't be a level. Weight in a distant band can pull a mark far out, and the centre too.", "Densities of states are of both spins, and are converged to about 5%, except beside narrow peaks and in dips. Those at the Fermi level are averaged over about 0.1 eV, so beside a steep edge they take in its tail.", "The rest of the states lies in shells that aren't named, such as most elements' outer s, or in no orbital, as between the atoms. Most metals' empty p shells aren't projected on, so their neighbours' counts and shares take in part of that weight.", "The d shells of Y and Sc are wide enough to take in part of the neighbours' states, so their weight in the filled states and at the Fermi level can be too high."], "structure": {"cell": {"a": 3.191, "c": 15.945}, "sites": [["Y", "1a", 0, 0, 0], ["Sc", "2g", 0, 0, 0.2082], ["Sc", "2g", 0, 0, 0.403], ["Ni", "1d", 0.5, 0.5, 0.5], ["Ni", "2h", 0.5, 0.5, 0.1187], ["Ni", "2h", 0.5, 0.5, 0.3079]], "relaxed_in": "r²SCAN", "starting_structure": "a calculated one from the Alexandria database"}, "values": {"filled_shells": {"Y 4d": {"electrons_per_atom": 2.3, "centre_eV": -2.2, "lower_mark_eV": -3.8, "upper_mark_eV": -0.4}, "Sc 3d": {"electrons_per_atom": 2.0, "centre_eV": -2.18, "lower_mark_eV": -3.7, "upper_mark_eV": -0.4}, "Ni 3d": {"electrons_per_atom": 8.9, "centre_eV": -2.04, "lower_mark_eV": -2.8, "upper_mark_eV": -1.2}}, "states_at_the_fermi_level_per_eV_per_atom": 0.58, "mean_states_per_eV_per_atom_in_ranges_from_the_fermi_level": {"−1.5 to 0 eV": 0.68, "−0.3 to 0 eV": 0.61, "0 to 0.3 eV": 0.64, "0 to 1.5 eV": 0.99}, "shares_at_the_fermi_level_percent": {"Sc 3d": 34, "Ni 3d": 32, "Y 4d": 9, "the rest": 25}, "states_at_the_fermi_level_per_eV_per_atom_of_its_element": {"Y 4d": 0.52, "Sc 3d": 0.49, "Ni 3d": 0.37}}, "ground_state": {"method": "r²SCAN", "program": "our DFT code", "energy_above_hull_meV_per_atom": 19, "magnetic_order": "none"}, "notes_on_the_results": {"notes": ["Within 1.5 eV of the Fermi level the density of states, per eV and atom and averaged over about 0.1 eV, is highest (1.90) at the lower end of that range. Within 1.5 eV of the Fermi level it is lowest (0.46) at −0.85 eV."]}, "run_times": {"this_property": ["Our DFT code, r²SCAN single point with density of states (10 atoms, 363 k-points, 2,205-point k-mesh for the density of states): 16 s on 16 vCPUs (AMD EPYC)."]}}